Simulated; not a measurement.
{"formula": "SiS2", "space_group": "Ibam", "property": "infrared spectrum", "method": {"name": "r²SCAN+rVV10, from the harmonic vibrations at Γ and the Born charges, with the response to a field in r²SCAN", "program": "dft", "known_error": "In our tests of r²SCAN on 200 measured infrared and Raman lines of 41 crystals, half of the frequencies were within 1.6% and nine in ten within 7%, soft ones worst, but no intensity was compared with a measurement."}, "notes": ["The lines are at their harmonic, transverse frequencies. Stability away from Γ wasn't calculated. Only some are described one by one, mostly the strongest. Intensities are areas, averaged over directions and for a mole of the formula as it's written. A relative one has the largest as 100, and is null where symmetry forbids the line. Brackets give the direction of the field that is absorbed. Only the main shares of the kinetic energy are given. A line with no motion named may still stretch bonds.", "The remaining notes are on the crystal's structure and ground state.", "The crystal lies 7 meV per atom above another structure of this formula, one from the Materials Project in space group P2_1/c, whose strongest bonds, judged by their lengths, form layers.", "A real form can lie above another if it is made at high pressure or temperature. DFT can also misrank two forms, as r²SCAN puts rutile above anatase, and hcp Co above bcc.", "The gap in r²SCAN+rVV10 is typically 20 to 30% too narrow, by our tests."], "structure": {"cell": {"a": 5.538, "b": 9.543, "c": 5.524}, "sites": [["Si", "4a", 0, 0, 0.25], ["S", "8j", 0.2109, 0.1184, 0]], "relaxed_in": "r²SCAN+rVV10", "starting_structure": "a measured one from the Crystallography Open Database"}, "values": {"infrared_active_lines": 5, "strongest_line_cm-1": 467, "its_intensity_km_per_mol": 904, "total_intensity_km_per_mol": 1144, "highest_polar_longitudinal_frequency_cm-1": 605, "lines": [{"frequency_cm-1": 80, "symmetry": "B1g", "relative_intensity": null, "raman_active": true, "kinetic_energy": "S 100%"}, {"frequency_cm-1": 467, "symmetry": "B1u (∥ c)", "relative_intensity": 100, "raman_active": false, "kinetic_energy": "Si 70%, S 30%", "motion": "stretches Si–S"}, {"frequency_cm-1": 579, "symmetry": "B2u (∥ b)", "relative_intensity": 14, "raman_active": false, "kinetic_energy": "Si 59%, S 41%", "motion": "stretches Si–S"}, {"frequency_cm-1": 585, "symmetry": "B3u (∥ a)", "relative_intensity": 12, "raman_active": false, "kinetic_energy": "Si 59%, S 41%", "motion": "stretches Si–S"}, {"frequency_cm-1": 623, "symmetry": "B1g", "relative_intensity": null, "raman_active": true, "kinetic_energy": "Si 73%, S 27%", "motion": "stretches Si–S"}], "all_absorbing_lines_cm-1": [187, 194, 467, 579, 585], "their_relative_intensities": [0, 0, 100, 14, 12]}, "ground_state": {"method": "r²SCAN+rVV10", "program": "dft", "energy_above_hull_meV_per_atom": 7, "magnetic_order": "none"}, "notes_on_the_results": {"notes": ["By symmetry, the optical modes are 2Ag + 3B1g + 2B2g + 2B3g, seen in Raman spectra alone; B1u + 2B2u + 2B3u, seen in infrared spectra alone; and Au, seen in neither.", "The Born charges, as means over directions and each element's atoms, are 2.42 for Si and −1.21 for S."]}, "run_times": {"this_property": ["r²SCAN+rVV10 finite-difference Γ-point phonons with their ground state (6 atoms, 72 k-points): 77 s on 16 vCPUs (Intel Xeon).", "r²SCAN DFPT permittivity and Born charges with their ground state (6 atoms, 72 k-points, 288-point k-mesh for the field's response in a reduced basis): 71 s on 4 vCPUs (AMD EPYC).", "Together these used 25 vCPU-minutes."]}}